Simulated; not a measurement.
{"formula": "Na2Lu(CO3)(PO4)", "space_group": "P2_1/m", "property": "Bader charges", "method": {"name": "r²SCAN, with Bader's analysis of the density", "program": "our DFT code", "known_error": "In our tests on over 100 crystals, our DFT code's and VASP's mean charges of an element differed by 0.01 e in the median, and by about 0.3 e at most, in perchlorates, where our DFT code's match a calculation with all the electrons."}, "notes": ["Sites are numbered by element in the order of the structure's list, and are given only where an element's atoms differ by 0.05 e or more.", "A Bader charge is not an oxidation state: in a salt it's usually smaller, and in an alloy it also counts how the atoms share the space.", "Our own script averages the atoms' charges, and gives any maximum of the density on a bond between two like atoms of a non-metal or metalloid to those atoms.", "The remaining notes are on the crystal's structure and ground state.", "The gap in r²SCAN is typically 20 to 30% too narrow, by our tests."], "values": {"mean_charges_e": {"Na": 0.9, "Lu": 2.26, "C": 2.36, "P": 3.87, "O": -1.47}, "charges_of_unlike_sites_e": {"O1": -1.33, "O2": -1.35, "O3": -1.58, "O4": -1.32, "O5": -1.58, "O6": -1.57}, "mean_basin_volumes_Å3": {"Na": 8.9, "Lu": 12.1, "C": 3.5, "P": 2.8, "O": 17.0}}, "structure": {"cell": {"a": 5.09, "b": 6.862, "c": 9.248, "beta": 90.71}, "sites": [["Na", "4f", 0.2416, 0.008, 0.2124], ["Lu", "2e", 0.217, 0.25, 0.6298], ["C", "2e", 0.2634, 0.25, 0.9189], ["P", "2e", 0.6994, 0.25, 0.4177], ["O", "2e", 0.034, 0.25, 0.8555], ["O", "2e", 0.2957, 0.25, 0.0529], ["O", "2e", 0.3949, 0.25, 0.4107], ["O", "2e", 0.4615, 0.25, 0.8291], ["O", "2e", 0.78, 0.25, 0.5808], ["O", "4f", 0.1924, 0.5665, 0.6543]], "relaxed_in": "r²SCAN", "starting_structure": "a calculated one from the Materials Project"}, "ground_state": {"method": "r²SCAN", "program": "our DFT code", "energy_above_hull_meV_per_atom": 40, "magnetic_order": "none"}, "notes_on_the_results": {"notes": ["The basins leave out 4% of the cell, where the density is under 0.001 electrons per bohr³."]}, "run_times": {"this_property": ["Our DFT code, r²SCAN single point with Bader charges (24 atoms, 120 k-points): 29 s on 16 vCPUs (Intel Xeon)."]}}